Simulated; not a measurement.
{"formula": "C8H8Br2CoN4", "space_group": "I4_122", "property": "orbital make-up of the electronic states", "method": {"name": "r²SCAN+rVV10, with Löwdin's projections of the states", "program": "our DFT code", "known_error": "In our tests on 61 crystals, our DFT code and VASP agreed within 0.05 eV on a centre and 1 point on a share nine times in ten, but another choice of orbitals often changes a share by 10 to 60% of itself, and typically moves a centre by 0.1 eV, or by 0.3 for an early metal's d and 0.7 for a metal's p."}, "notes": ["Our DFT code projects the states on free atoms' orbitals, made orthogonal by Löwdin's method, and our own script averages over energy, so counts and shares are approximate.", "A shell's centre is the mean energy of the middle 80% of its filled states, over all its element's atoms, and its marks are the means around their 10% and 90% points. Its count includes its share of the bonds, so a formally empty shell has one too.", "What a shell has below the lowest energy that is counted, as in the 2s bands of N, O and F, is left out, so its count can be short.", "Energies are from the valence-band top, and states are counted down to −12 eV. A shell may have gaps between its marks, so its centre is a mean and needn't be a level. Weight in a distant band can pull a mark far out, and the centre too.", "The shares of the highest filled and the lowest empty state are means over any states that are degenerate with them. Those within 0.3 eV can differ, since a flatter band nearby can outweigh that state.", "The rest of the states lies in shells that aren't named, such as most elements' outer s, or in no orbital, as between the atoms. Most metals' empty p shells aren't projected on, so their neighbours' counts and shares take in part of that weight.", "These states are calculated without spin–orbit coupling, which would split Br 4p.", "The remaining notes are on the crystal's structure and ground state.", "Without a U, the gap in r²SCAN+rVV10 of a compound with moments on an open d shell can be several times too narrow.", "r²SCAN+rVV10 can choose the wrong magnetic order, or give one to a crystal that really has none."], "values": {"filled_shells": {"Co 3d": {"electrons_per_atom": 7.3, "centre_eV": -1.88, "lower_mark_eV": -4.2, "upper_mark_eV": -0.1}, "C 2p": {"electrons_per_atom": 2.4, "centre_eV": -5.79, "lower_mark_eV": -9.0, "upper_mark_eV": -2.6}, "N 2p": {"electrons_per_atom": 3.2, "centre_eV": -4.98, "lower_mark_eV": -8.4, "upper_mark_eV": -2.4}, "H 1s": {"electrons_per_atom": 0.6, "centre_eV": -6.52, "lower_mark_eV": -9.2, "upper_mark_eV": -3.8}, "Br 4p": {"electrons_per_atom": 5.7, "centre_eV": -1.37, "lower_mark_eV": -2.7, "upper_mark_eV": -0.8}}, "shares_within_0.3_eV_of_the_valence_band_top_percent": {"Co 3d": 68, "Br 4p": 23, "C 2p": 3, "N 2p": 3, "the rest": 2}, "shares_within_0.3_eV_of_the_conduction_band_bottom_percent": {"Co 3d": 85, "C 2p": 7, "Br 4p": 4, "N 2p": 2, "the rest": 2}, "shares_of_the_highest_filled_state_percent": {"Co 3d": 79, "Br 4p": 17, "C 2p": 2, "N 2p": 1, "the rest": 1}, "shares_of_the_lowest_empty_state_percent": {"Co 3d": 84, "C 2p": 8, "Br 4p": 4, "N 2p": 2, "the rest": 2}}, "structure": {"cell": {"a": 7.478, "c": 19.612}, "sites": [["Co", "4a", 0, 0, 0], ["C", "8f", 0.583, 0.25, 0.125], ["C", "8f", 0.9403, 0.25, 0.125], ["C", "16g", 0.1621, 0.679, 0.9249], ["N", "16g", 0.1418, 0.6581, 0.1743], ["H", "8f", 0.0849, 0.25, 0.125], ["H", "8f", 0.4386, 0.25, 0.125], ["H", "16g", 0.0919, 0.6141, 0.9663], ["Br", "8d", 0.2437, 0.2437, 0]], "relaxed_in": "r²SCAN+rVV10", "starting_structure": "a measured one from the Crystallography Open Database"}, "ground_state": {"method": "r²SCAN+rVV10", "program": "our DFT code", "energy_above_hull_meV_per_atom": 223, "magnetic_order": "antiferromagnetic"}, "run_times": {"this_property": ["Our DFT code, r²SCAN+rVV10 single point with density of states (46 atoms, 4×4×4 k-mesh, 8×8×8 k-mesh for the density of states, spin-polarised): 4.4 min on 16 vCPUs (AMD EPYC)."]}}